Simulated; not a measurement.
{"formula": "Ti4Ge3Si", "space_group": "P2_1/m", "property": "core-level shift in X-ray photoemission", "of": {"line": "Si 2p", "reference": "silicon, in space group 227"}, "method": {"name": "r²SCAN without spin–orbit coupling, with a core electron lifted to the Fermi level on one atom in a supercell of 64 atoms, and the valence electrons relaxed (ΔSCF). Our own script subtracts the reference crystal's result", "program": "VASP 6.6.1, with our DFT code and pydefect 0.10.1 for a charged supercell's images", "known_error": "In our tests on 43 lines of metals it missed the measured shifts by 0.3 eV on average, and Pd's and Pt's in intermetallics were about 0.6 too high."}, "notes": ["The reference is counted from its valence band's top, so the shift is higher than it would be from its Fermi level, by up to its gap. The reference's hole is corrected for its periodic images, and that is subtracted with it.", "A positive shift is a higher binding energy than the reference's. The initial-state part is from the level's depth in the ground state, and the screening part is positive where the hole is screened less well than in the reference. Satellites, vibrations and surfaces are left out.", "The level's depth is from the crystal's own cell, and the screening part from two runs of the supercell with the same settings, with the hole and without. There the hole's atom is a species of its own, and the others may have softer PAW files.", "The reference was calculated at its measured structure."], "structure": {"cell": {"a": 5.078, "b": 3.701, "c": 13.306, "beta": 90.22}, "sites": [["Ti", "2e", 0.1244, 0.25, 0.3367], ["Ti", "2e", 0.1334, 0.25, 0.8349], ["Ti", "2e", 0.3629, 0.25, 0.5926], ["Ti", "2e", 0.3672, 0.25, 0.0892], ["Ge", "2e", 0.6518, 0.25, 0.7735], ["Ge", "2e", 0.8376, 0.25, 0.5248], ["Ge", "2e", 0.8414, 0.25, 0.0261], ["Si", "2e", 0.6491, 0.25, 0.2731]], "relaxed_in": "r²SCAN", "starting_structure": "an ordered model of a disordered alloy, made by putting other elements into a structure from the Materials Project or the Crystallography Open Database and relaxing it with the learned potential PET-OMat"}, "values": {"binding_energy_from_the_fermi_level_eV": 98.8, "binding_energy_shift_eV": 0.01, "initial_state_part_eV": 0.29, "screening_part_eV": -0.28, "counted_from": "the Fermi level", "reference_counted_from": "the valence band's top"}, "ground_state": {"method": "r²SCAN", "program": "our DFT code", "energy_above_hull_meV_per_atom": 32, "magnetic_order": "none"}, "run_times": {"this_property": ["Our DFT code, r²SCAN DFPT permittivity and Born charges with their ground state (2 atoms, 9×9×9 k-mesh, further k-points of its own for the field's response): 3 s on 4 vCPUs (AMD EPYC).", "pydefect, image-charge correction: 2 s on 4 vCPUs (AMD EPYC).", "Its runs, timed or not, include those on its reference."]}}